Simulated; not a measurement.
{"formula": "Zr3AgC", "space_group": "Cmcm", "property": "electric field gradients and quadrupole couplings", "method": {"name": "r²SCAN", "program": "dft", "known_error": "In our tests on 74 crystals, 83 quadrupole couplings of various elements lay typically 10% from the measured ones, and within 25% four times in five, though small ones can be far off."}, "notes": ["The gradients are for atoms at rest. Vzz is the tensor's principal value of largest size. A coupling is the size of eQVzz/h, for the isotope's tabulated quadrupole moment Q (Stone, IAEA, INDC(NDS)-0833, 2021). A site's number counts its element's sites in the structure's order."], "caution": "Some of these results are doubtful; see the notes after them.", "values": {"sites": {"Zr1": {"Vzz_1e21_V_per_m2": -12.2, "asymmetry": 0.58, "Vzz_axis": "along c", "isotope": "91Zr", "quadrupole_coupling_size_MHz": 51.9, "highest_NQR_line_MHz": 14.7}, "Zr2": {"Vzz_1e21_V_per_m2": 6.53, "asymmetry": 0.1, "Vzz_axis": "at 90° to its shortest bond (to C)", "isotope": "91Zr", "quadrupole_coupling_size_MHz": 27.8, "highest_NQR_line_MHz": 8.32}, "Ag": {"Vzz_1e21_V_per_m2": 7.83, "asymmetry": 0.42}, "C": {"Vzz_1e21_V_per_m2": 0.41, "asymmetry": 0.16}}}, "structure": {"cell": {"a": 3.371, "b": 11.924, "c": 9.128}, "sites": [["Zr", "4c", 0, 0.0489, 0.25], ["Zr", "8f", 0, 0.3764, 0.0518], ["Ag", "4c", 0, 0.7484, 0.25], ["C", "4a", 0, 0, 0]], "relaxed_in": "r²SCAN", "starting_structure": "a calculated one from the Alexandria database"}, "ground_state": {"method": "r²SCAN", "program": "dft", "energy_above_hull_meV_per_atom": 16, "magnetic_order": "none"}, "notes_on_the_results": {"notes": ["At Ag and C, a coarser mesh of k-points may change the gradient by up to a quarter, or by 0.04 × 10²¹ V/m² where it is small."]}, "run_times": {"this_property": ["r²SCAN single point with electric field gradients, 2 runs (10 atoms): 11 s (1,152 k-points) and 23 s (2,304 k-points) on 16 vCPUs (AMD EPYC)."]}}